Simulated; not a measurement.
{"formula": "La3YS6", "space_group": "R-3", "property": "Seebeck coefficient against doping and temperature", "of": {"carriers": "electrons"}, "method": {"name": "Boltzmann equation at a constant relaxation time, on r²SCAN's bands with spin–orbit coupling and without rVV10", "program": "The DFT code and BoltzTraP2 26.3.1", "known_error": "In our only tests with gaps over 1 eV in r²SCAN, on three oxides and TiCoSb, whose gaps reach 2.2 eV, it fell short of all 14 measured coefficients, typically by a third. Our checks add no k-points between the lines that a note describes, so a value can occasionally be off by several times what they show, above all where many bands cross near an edge, as in a supercell."}, "notes": ["Each mass is that of one parabolic band with as many electrons and the same conductivity or Seebeck coefficient.", "The values without an axis are for grains of all orientations side by side.", "While one sign of carrier conducts, the coefficient depends on how the relaxation time changes with energy, and not on its length. The second set of values has scattering in proportion to the density of states, which in doped crystals missed measurements by more, nearly always falling short, and sometimes had the wrong sign.", "The highest power factor is sought among the dopings of 10¹⁷ to 10²¹ per cm³ that give the coefficient the carriers' own sign, and leave the Fermi level within 0.5 eV of the gap.", "Doping only moves the Fermi level in the static crystal's bands, which is crude at 10²¹ per cm³. Phonon drag and polarons are left out, and whether the crystal can be so doped or so heated isn't calculated.", "The remaining notes are on the crystal's structure and ground state.", "The gap in r²SCAN+rVV10 is typically 20 to 30% too narrow, by our tests."], "values": {"net_doping_per_cm3": [1e+18, 1e+19, 1e+20, 1e+21], "seebeck_coefficient_microvolt_per_K": {"300 K": [-692, -494, -296, -101], "600 K": [-738, -539, -340, -137], "900 K": [-759, -561, -362, -158]}, "seebeck_coefficient_with_scattering_by_density_of_states_microvolt_per_K": {"300 K": [-680, -482, -286, -105], "600 K": [-740, -542, -344, -144], "900 K": [-761, -562, -364, -160]}, "seebeck_coefficient_by_axis_microvolt_per_K": {"a": {"300 K": [-711, -513, -314, -111], "600 K": [-747, -548, -349, -142], "900 K": [-764, -565, -366, -161]}, "c": {"300 K": [-665, -467, -269, -78], "600 K": [-719, -520, -322, -124], "900 K": [-749, -550, -352, -153]}}, "conductivity_over_relaxation_time_1e18_per_ohm_m_s": {"300 K": [0.0097, 0.097, 0.97, 8.8], "600 K": [0.0083, 0.083, 0.82, 7.5], "900 K": [0.0069, 0.069, 0.68, 6.2]}, "conductivity_over_relaxation_time_by_axis_1e18_per_ohm_m_s": {"a": {"300 K": [0.0087, 0.087, 0.88, 9.1], "600 K": [0.0083, 0.083, 0.82, 7.8], "900 K": [0.0071, 0.071, 0.71, 6.5]}, "c": {"300 K": [0.012, 0.12, 1.1, 8.4], "600 K": [0.0083, 0.083, 0.81, 6.7], "900 K": [0.0065, 0.064, 0.64, 5.5]}}, "fermi_level_above_the_conduction_band_bottom_eV": {"300 K": [-0.15, -0.09, -0.03, 0.06], "600 K": [-0.35, -0.23, -0.11, 0.04], "900 K": [-0.56, -0.38, -0.2, 0.0]}, "conductivity_mass_in_electron_masses": {"300 K": [2.9, 2.9, 2.9, 3.2], "600 K": [3.4, 3.4, 3.4, 3.8], "900 K": [4.1, 4.1, 4.1, 4.6]}, "seebeck_mass_in_electron_masses": {"300 K": [4.7, 4.7, 4.6, 3.6], "600 K": [3.3, 3.3, 3.3, 2.7], "900 K": [2.6, 2.6, 2.6, 2.2]}, "highest_power_factor_over_relaxation_time_1e10_W_per_m_K2_s": {"300 K": 12, "600 K": 16, "900 K": 16}, "doping_at_that_power_factor_per_cm3": {"300 K": 4e+20, "600 K": 6e+20, "900 K": 7e+20}, "seebeck_coefficient_at_that_power_factor_microvolt_per_K": {"300 K": -175, "600 K": -189, "900 K": -193}, "gap_of_these_bands_eV": 3.08}, "structure": {"cell": {"a": 11.959, "c": 13.935}, "sites": [["La", "18f", 0.0475, 0.2698, 0.2012], ["Y", "3a", 0, 0, 0], ["Y", "3b", 0, 0, 0.5], ["S", "18f", 0.0242, 0.2083, 0.4003], ["S", "18f", 0.0308, 0.1909, 0.8807]], "relaxed_in": "r²SCAN+rVV10", "starting_structure": "a calculated one from the Alexandria database"}, "ground_state": {"method": "r²SCAN+rVV10", "program": "dft", "energy_above_hull_meV_per_atom": 64, "magnetic_order": "none"}, "notes_on_the_results": {"notes": ["The bands have a gap of 3.08 eV, against a gap of 3.11 eV without spin–orbit coupling. r²SCAN puts empty f bands too low and filled ones too high, so these results would be unreliable if the narrow f bands of La lay near a band edge, which this calculation doesn't tell.", "Within 0.3 eV of their bottom, the conduction bands have minima at Γ (one valley, shared by 2 bands).", "The sums count the calculated bands' states within 1.2 eV of the band edges, with BoltzTraP2's limit on the Fermi function's argument (fd._FD_XMAX) set to 60. For the second set, our script finds the mean squared velocity at each energy in bins of 0.005 meV, on up to eight randomly shifted k-meshes. Some of the higher conduction bands in that range were left out, which can make the values at 900 K slightly off.", "BoltzTraP2 interpolated the bands from 1,116 k-points that symmetry leaves distinct, and misses further points near the edges by about 1 meV. The crystal's lattice planes lie up to 8.3 Å apart, so each k-point near a band edge was put on a line of 16 across the zone, at right angles to those planes. As a check, the sums were repeated with lines of half as many, with other random shifts. That changes the given tables of Seebeck coefficients and conductivities by 1% or less, with a coefficient's size taken as at least 86 μV/K and at most 500."]}, "run_times": {"this_property": ["r²SCAN single point (20 atoms, 3×3×3 k-mesh): 15 s on 4 vCPUs (AMD EPYC).", "r²SCAN single point (20 atoms, 81 k-points): 8 s on 16 vCPUs (AMD EPYC).", "r²SCAN single point with band energies (20 atoms, 3×3×3 k-mesh, bands at 34 k-points): 17 s on 16 vCPUs (AMD EPYC).", "r²SCAN single point with band energies (20 atoms, 3×3×3 k-mesh, bands at 4 k-points): 13 s on 4 vCPUs (AMD EPYC).", "r²SCAN+SOC single point with band energies, 3 runs (20 atoms, 3×3×3 k-mesh): from 11 s (bands at 3 k-points) to 46 s (bands at 83 k-points) on 16 vCPUs (AMD EPYC), summing to 71 s.", "r²SCAN+SOC single point with band energies, 6 runs (20 atoms, 3×3×3 k-mesh): from 3.6 min to 7.0 min (both of those: bands at 175 k-points) on 16 vCPUs (Intel Xeon), summing to 32 min.", "BoltzTraP2, band interpolation and Boltzmann transport, 2 runs (20 atoms, 36 bands): 24 s (540 irreducible k-points) and 27 s (1,116 irreducible k-points) on 4 vCPUs (AMD EPYC).", "BoltzTraP2, band interpolation and search for valleys (20 atoms, 36 bands, 73 irreducible k-points): 3 s on 4 vCPUs (AMD EPYC).", "Together these used 9.0 vCPU-hours."]}}